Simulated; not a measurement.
{"capacitor": "A film of polar (Pca2₁) Hf₀.₅Zr₀.₅O₂ (001), 8 cation planes thick, at the polar bulk's lattice, between Ti-ended TiN(111) electrodes, with 1 O added for each outermost cation at the top face", "model": "It's a periodic stack at 0 K, which starts as one domain with abrupt, coherent interfaces, though the search may move their outermost anions. One slab of the electrode joins the film's top to the next image's bottom, which shorts the capacitor. The cell's area is 79.2 Å², each plane has 6 of the film's cations, and the electrodes are strained onto it. The alloy is one ordered arrangement, with the same composition in every layer, so its gap can differ from a random alloy's. Unless a change is named, the film starts stoichiometric, with each face ending in half of a plane of O, one for each outermost cation. Polarisation is counted from the cubic fluorite's, with every O kept between its two planes of cations.", "method": "Plane-wave PAW DFT in VASP 6.6.1 at 520 eV, with 2 irreducible k-points, Gaussian smearing of 0.15 eV and no spin. For each face the learned potential PET-MAD proposed structures, from a basin-hopping search of the registry and the outermost atoms' places, at one orientation of the electrode. Where it found several low ones, they were ranked by three DFT steps each, in a film of 6 cation planes whose middle was held as in the bulk. The whole stack's atoms and its third cell vector were then relaxed in r²SCAN+rVV10, with PET-MAD proposing the steps. Every other method is a single point on that structure. A barrier is the distance from the Fermi level to the film's band edge, extrapolated to its outermost cations along the straight line of the electrostatic potential at its middle's atoms, whose slope is the field. In a polar (001) fluorite that line is fitted with a tail from each face, which falls to 31% a plane, so its field is the one that the middle would have without the faces' distortions. r²SCAN+rVV10's edges are those of a crystal that repeats the film's middle, on a Γ-centred mesh and without spin–orbit coupling. Each other method's edges are those, moved by its difference from r²SCAN+rVV10 in the bulk. r²SCAN+rVV10, PBEsol, LDA and RPBE, whose gaps are too small, are each self-consistent in the whole stack, as is TASK, whose gap is wider. The values with HSE06's edges keep r²SCAN+rVV10's potential and Fermi level in the stack. The polarisation is the Berry phase of the crystal that repeats the middle, and the displacement field adds the electrons' response to the film's field, by PBEsol's optical permittivity. A layer's offset is null where it lacks a fifth or more of the bulk's anions. A contact is a pair within 1.2 times the sum of its covalent radii, and isn't a bond where anions lie between two metals.", "known_errors": "These ideal interfaces miss our marks against measured ones, which are rough, oxidised and full of defects. Our 52 barriers with HSE06's edges are a mean of 0.6 eV (28%) off, counting three that we couldn't calculate as wholly wrong, and their changes between electrodes 0.47 eV (94%), with 71% of signs right. In GaN the Fermi level always came out too near the valence band, by up to 1.2 eV. In our own tests, HSE06 in the whole stack differed from its edges alone by a mean of 0.15 eV, and by up to 0.7 (25%). An electrode twice as thick moved two stacks' barriers by up to 0.07 eV (3%), and Quantum ESPRESSO matched VASP's PBEsol barriers to a mean of 0.01 eV (under 1%). The barriers' changes on switching also miss our mark. Eight are a mean of 0.7 eV (130%) from measured ones, which is worse than guessing no change. SrRuO₃'s screening length on BaTiO₃ is 2.1 and 3.4 times two measured ones. An electrode twice as thick moved two stacks' changes by 0.05 eV (14 and 10%). The four built-in voltages that we checked against measurements were a mean of 1.3 V (about 190%) off, and two had the wrong sign. These energies have no measured values to be checked against. Faces of nearly the same energy can have very different barriers, and the search can miss a lower one. Between HfO₂, Hf₀.₅Zr₀.₅O₂ and ZrO₂ on one electrode, beyond the usual shift between those films, 30% of the barriers differed by over 0.25 eV (14% of their mean), and the worst by 2.5 eV, which can reverse the change on switching. So such a difference may come from the face that was found, and not from the film or electrode.", "numerical_checks": {"polarised_upwards": "The relaxation took 8 DFT points, and left a largest force of 0.029 eV/Å. With the faces' tails fitted, r²SCAN+rVV10's voltage across the film, as the top's barrier less the bottom's, is -0.57 V, where a plain line gives -0.60. A single point with spin ended with moments of up to 0.25 µB, on Ti, and an energy 0.040 eV a cell lower. A finer k-mesh moves PBEsol's barriers by up to 0.021 eV (0.5% of its gap), and the voltage across the film from -0.441 to -0.435 V (by 1%). Spin moves r²SCAN+rVV10's barriers by up to 0.065 eV (1.4% of its gap), and the voltage across the film from -0.565 to -0.489 V (by 13%).", "polarised_downwards": "The relaxation took 11 DFT points, and left a largest force of 0.021 eV/Å. With the faces' tails fitted, r²SCAN+rVV10's voltage across the film, as the top's barrier less the bottom's, is 1.14 V, where a plain line gives 0.99. A single point with spin ended with moments of up to 0.27 µB, on Ti, and an energy 0.071 eV a cell lower. A finer k-mesh moves PBEsol's barriers by up to 0.015 eV (0.4% of its gap), and the voltage across the film from 1.031 to 1.016 V (by 1%). Spin moves r²SCAN+rVV10's barriers by up to 0.018 eV (0.4% of its gap), and the voltage across the film from 1.135 to 1.153 V (by 2%)."}, "doubts": ["Some of these results are doubtful; see the notes after them."], "the_film's_bulk": {"lattice": "stress-free", "atoms_in_its_cell": 12, "that_cell's_r²SCAN+rVV10_edges_A": [5.245, 5.035, 5.057], "angles_deg": [90.0, 90.0, 90.0], "gaps_eV": {"r²SCAN+rVV10": 4.59, "PBEsol": 4.03, "LDA": 3.97, "RPBE": 4.14, "TASK": 5.33, "HSE06": 5.75}, "the_polar_phase's_r²SCAN+rVV10_polarisation_across_the_film_uC_per_cm2": 54.7, "its_PBEsol_optical_permittivity": 5.22}, "the_electrodes": {"crystal": "rock-salt TiN", "face": "Ti-ended TiN(111)", "r²SCAN+rVV10_bulk_a_b_c_A": [4.222, 4.222, 4.222], "principal_strains_to_fit_the_film_percent": [1.4, 1.2], "atomic_planes": 7, "atoms_in_its_first_plane": {"Ti": 10}}, "on_switching": {"about": "Each polarity has its own lowest interfaces, so these include any change in their bonding or registry, which a real electrode may not follow. The effective screening length is ε₀ times the barrier's change over the displacement field's, and is negative where that bonding outweighs the imperfect screening.", "the_bottom_electrode": {"electron_barrier_with_the_polarisation_pointing_away_less_towards_it_eV": {"r²SCAN+rVV10": 0.48, "PBEsol": 0.42, "LDA": 0.42, "RPBE": 0.44, "TASK": 0.56, "the_methods_agree_in_sign": "yes", "PBEsol_on_a_finer_k-mesh": 0.44, "r²SCAN+rVV10_with_spin": 0.44}, "r²SCAN+rVV10_effective_screening_length_A": 0.048}, "the_top_electrode": {"electron_barrier_with_the_polarisation_pointing_away_less_towards_it_eV": {"r²SCAN+rVV10": 1.22, "PBEsol": 1.05, "LDA": 1.03, "RPBE": 1.09, "TASK": 1.45, "the_methods_agree_in_sign": "yes", "PBEsol_on_a_finer_k-mesh": 1.01, "r²SCAN+rVV10_with_spin": 1.21}, "r²SCAN+rVV10_effective_screening_length_A": 0.122}, "built-in_voltage_as_the_top's_electron_barrier_less_the_bottom's_interpolated_to_no_displacement_field_V": {"r²SCAN+rVV10": 0.35, "PBEsol": 0.35, "LDA": 0.37, "RPBE": 0.35, "TASK": 0.38, "the_methods_agree_in_sign": "yes"}, "mean_of_the_two_electron_barriers_upwards_less_downwards_eV": {"r²SCAN+rVV10": -0.37, "PBEsol": -0.31, "LDA": -0.3, "RPBE": -0.33, "TASK": -0.44, "the_methods_agree_in_sign": "yes"}, "energy_polarised_upwards_less_downwards_J_per_m2": {"r²SCAN+rVV10": -0.15, "PBEsol": -0.16, "LDA": -0.14, "RPBE": -0.23, "the_methods_agree_in_sign": "yes", "PBEsol_on_a_finer_k-mesh": -0.15, "r²SCAN+rVV10_with_spin": -0.15}, "r²SCAN+rVV10_voltage_on_the_top_electrode_that_would_make_both_equally_stable_to_first_order_V": 0.17}, "what_the_change_does": {"about": "These are against the same capacitor with no change. The changed face was searched afresh, so they include any change in its reconstruction or registry, which can outweigh a small change's own effect. The O comes from O₂ at 0 K, with no zero-point energy or correction of the molecule's binding.", "without_the_change": "It stays polar, with 90% of the bulk's polarisation across its middle, though at a face it became distorted.", "polarised_upwards": {"outcome": "It stays polar, with 89% of the bulk's polarisation across its middle.", "shift_of_the_top's_electron_barrier_eV": {"r²SCAN+rVV10": -0.1, "PBEsol": -0.05, "LDA": -0.03, "RPBE": -0.05, "TASK": -0.13, "the_methods_agree_in_sign": "too close to tell"}, "energy_of_the_change_eV_for_each_atom_added": {"r²SCAN+rVV10": -5.39, "PBEsol": -4.95, "LDA": -5.4, "RPBE": -4.48, "the_methods_agree_in_sign": "yes", "PBEsol_on_a_finer_k-mesh": -4.94, "r²SCAN+rVV10_with_spin": -5.38}}, "polarised_downwards": {"outcome": "It stays polar, with 80% of the bulk's polarisation across its middle, though at a face it became distorted.", "shift_of_the_top's_electron_barrier_eV": {"the_methods_agree_in_sign": "yes"}, "energy_of_the_change_eV_for_each_atom_added": {"r²SCAN+rVV10": -5.26, "PBEsol": -4.82, "LDA": -5.28, "RPBE": -4.29, "the_methods_agree_in_sign": "yes", "PBEsol_on_a_finer_k-mesh": -4.82, "r²SCAN+rVV10_with_spin": -5.26}}}, "polarised_upwards": {"outcome": "It stays polar, with 89% of the bulk's polarisation across its middle.", "between_the_outermost_cation_planes_A": 17.6, "barriers_at_the_bottom_and_top_eV": {"HSE06's edges on r²SCAN+rVV10's line-up": {"for_electrons": [1.28, 0.71], "for_holes": [4.49, 5.06]}, "r²SCAN+rVV10": {"for_electrons": [0.85, 0.29], "for_holes": [3.76, 4.32]}, "PBEsol": {"for_electrons": [0.7, 0.26], "for_holes": [3.34, 3.78]}, "LDA": {"for_electrons": [0.68, 0.27], "for_holes": [3.31, 3.72]}, "RPBE": {"for_electrons": [0.74, 0.27], "for_holes": [3.41, 3.89]}, "TASK": {"for_electrons": [1.08, 0.37], "for_holes": [4.27, 4.97]}, "PBEsol_on_a_finer_k-mesh": {"for_electrons": [0.72, 0.28], "for_holes": [3.33, 3.76]}, "r²SCAN+rVV10_with_spin": {"for_electrons": [0.79, 0.3], "for_holes": [3.82, 4.31]}}, "upward_field_in_the_film_MV_per_cm": {"r²SCAN+rVV10": -3.2, "PBEsol": -2.5, "LDA": -2.3, "RPBE": -2.7, "TASK": -4.0}, "r²SCAN+rVV10_in_the_middle": {"upward_polarisation_of_its_structure_at_no_field_uC_per_cm2": 48.8, "upward_displacement_field_uC_per_cm2": 47.3, "strain_across_the_film_percent": 0.1}, "r²SCAN+rVV10_cation_planes_from_the_bottom": {"height_A": [0.0, 2.49, 5.03, 7.56, 10.09, 12.62, 15.18, 17.6], "cations'_offset_above_their_layer's_anions_A": [null, 0.25, 0.26, 0.26, 0.27, 0.26, 0.26, 0.08], "that_offset_in_the_bulk_A": [0.29, 0.29, 0.29, 0.29, 0.29, 0.29, 0.29, 0.29], "states_at_the_Fermi_level_per_eV_and_cation": [0.21, 0.013, 0.002, 0.0003, 0.00056, 0.0055, 0.023, 0.11], "nearest_phase_of_each_pair_of_neighbouring_layers": ["polar upwards", "polar upwards", "polar upwards", "polar upwards", "polar upwards", "polar upwards", "polar upwards, but distorted"], "cations'_mean_Bader_charge_e": [2.18, 2.67, 2.67, 2.67, 2.67, 2.67, 2.65, 2.56]}, "r²SCAN+rVV10_interfaces": {"bottom": {"outermost_cations_to_the_electrode's_first_plane_A": 2.77, "that_plane's_buckling_A": 0.16, "outermost_non-metals'_heights_beyond_those_cations_A": {"O": [1.38, 1.43, 1.48, 1.5, 1.65, 1.67]}, "contacts_from_the_film_to_the_electrode": [{"pair": "O–Ti", "per_nm2": 22.7, "shortest_and_mean_A": [2.08, 2.16]}, {"pair": "Zr–Ti", "per_nm2": 13.9, "shortest_and_mean_A": [2.9, 3.46]}, {"pair": "Hf–Ti", "per_nm2": 12.6, "shortest_and_mean_A": [2.92, 3.39]}], "Bader_charge_of_the_electrode's_nearer_half_e_per_nm2": 6.09, "outermost_non-metals'_mean_Bader_charges_e": {"O": -1.4}, "search": "PET-MAD relaxed 192 structures, and DFT tried 4. In J/m² over the chosen one they had 0.05, 0.00, 0.08, 0.08 in r²SCAN+rVV10, roughly, and -0.01, 0.00, 0.02, 0.09 on PET-MAD."}, "top": {"outermost_cations_to_the_electrode's_first_plane_A": 2.76, "that_plane's_buckling_A": 0.29, "outermost_non-metals'_heights_beyond_those_cations_A": {"O": [0.7, 0.74, 1.03, 1.04, 1.29, 1.29, 1.3, 1.31, 1.38, 1.4, 1.57, 1.59]}, "contacts_from_the_film_to_the_electrode": [{"pair": "O–Ti", "per_nm2": 30.3, "shortest_and_mean_A": [1.92, 2.12]}, {"pair": "Zr–Ti", "per_nm2": 13.9, "shortest_and_mean_A": [2.86, 3.44]}, {"pair": "Hf–Ti", "per_nm2": 12.6, "shortest_and_mean_A": [2.89, 3.39]}], "the_film_is_reconstructed_here": "Its atoms under the outermost cations lie up to 0.6 Å from the bulk's sites.", "Bader_charge_of_the_electrode's_nearer_half_e_per_nm2": 9.37, "outermost_non-metals'_mean_Bader_charges_e": {"O": -1.33}, "search": "PET-MAD relaxed 192 structures, and DFT tried 4. In J/m² over the chosen one they had 0.06, 0.01, 0.00, 0.12 in r²SCAN+rVV10, roughly, and -0.06, -0.00, 0.00, 0.27 on PET-MAD."}}, "r²SCAN+rVV10_structure": {"formula": "O102Hf24Zr24Ti40N30", "cell_A": [[5.245, 0.0, 0.0], [0.005, 15.105, 0.0], [-2.396, 5.021, 30.238]], "only_these_atoms_are_printed": "those from 0.7 Å inside the outermost cations' planes to 3.7 Å outside", "atoms_x_y_z_A": "Ti 3.41 11.99 -2.86; Ti 0.80 10.47 -2.84; Ti 0.74 13.52 -2.82; Ti 3.42 2.87 -2.76; Ti 3.27 15.01 -2.76; Ti 0.78 4.47 -2.76; Ti 0.68 1.44 -2.74; Ti 3.31 8.99 -2.72; Ti 3.38 5.95 -2.71; Ti 0.76 7.46 -2.70; O 1.69 12.02 -1.67; O 4.32 10.57 -1.65; O 4.23 1.28 -1.50; O 1.46 14.95 -1.48; O 4.11 13.53 -1.43; O 1.45 9.06 -1.38; Hf 5.09 15.00 -0.06; Zr 2.54 2.44 -0.03; Zr 2.52 7.50 -0.03; Hf 5.17 4.92 0.00; Hf 5.21 9.87 0.04; Zr 2.59 12.54 0.08; Hf 5.11 12.24 17.47; Zr 2.46 5.18 17.48; Hf 5.08 2.25 17.50; Zr 2.46 0.05 17.52; Hf 5.24 7.58 17.79; Zr 2.62 9.85 17.82; O 4.18 5.91 18.29; O 1.57 11.54 18.34; O 1.09 1.08 18.62; O 3.71 1.26 18.63; O 0.90 9.09 18.88; O 3.56 8.32 18.88; O 1.58 6.48 18.89; O 4.24 10.98 18.90; O 5.01 13.55 18.98; O 2.38 3.89 18.99; O 5.18 3.42 19.16; O 2.57 13.98 19.18; Ti 3.59 6.62 20.20; Ti 0.97 10.81 20.21; Ti 0.99 4.92 20.29; Ti 3.64 12.50 20.30; Ti 0.93 1.99 20.40; Ti 3.61 3.44 20.40; Ti 0.99 13.95 20.41; Ti 3.57 0.32 20.41; Ti 1.00 7.87 20.48; Ti 3.62 9.56 20.48"}}, "polarised_downwards": {"outcome": "It stays polar, with 80% of the bulk's polarisation across its middle, though at a face it became distorted.", "between_the_outermost_cation_planes_A": 17.49, "barriers_at_the_bottom_and_top_eV": {"HSE06's edges on r²SCAN+rVV10's line-up": {"for_electrons": [0.8, 1.93], "for_holes": [4.92, 3.79]}, "r²SCAN+rVV10": {"for_electrons": [0.37, 1.51], "for_holes": [4.19, 3.05]}, "PBEsol": {"for_electrons": [0.28, 1.31], "for_holes": [3.71, 2.68]}, "LDA": {"for_electrons": [0.26, 1.3], "for_holes": [3.68, 2.64]}, "RPBE": {"for_electrons": [0.3, 1.36], "for_holes": [3.8, 2.74]}, "TASK": {"for_electrons": [0.52, 1.82], "for_holes": [4.77, 3.47]}, "PBEsol_on_a_finer_k-mesh": {"for_electrons": [0.28, 1.3], "for_holes": [3.71, 2.69]}, "r²SCAN+rVV10_with_spin": {"for_electrons": [0.35, 1.51], "for_holes": [4.2, 3.05]}}, "upward_field_in_the_film_MV_per_cm": {"r²SCAN+rVV10": 6.5, "PBEsol": 5.9, "LDA": 6.0, "RPBE": 6.1, "TASK": 7.4}, "r²SCAN+rVV10_in_the_middle": {"upward_polarisation_of_its_structure_at_no_field_uC_per_cm2": -43.8, "upward_displacement_field_uC_per_cm2": -40.8, "strain_across_the_film_percent": 0.3}, "r²SCAN+rVV10_cation_planes_from_the_bottom": {"height_A": [0.0, 2.31, 4.82, 7.36, 9.9, 12.43, 14.98, 17.49], "cations'_offset_above_their_layer's_anions_A": [null, -0.16, -0.24, -0.24, -0.24, -0.24, -0.22, -0.26], "that_offset_in_the_bulk_A": [-0.29, -0.29, -0.29, -0.29, -0.29, -0.29, -0.29, -0.29], "states_at_the_Fermi_level_per_eV_and_cation": [0.28, 0.04, 0.0075, 0.0005, 5.1e-05, 0.00011, 0.0014, 0.023], "nearest_phase_of_each_pair_of_neighbouring_layers": ["distorted", "polar downwards", "polar downwards", "polar downwards", "polar downwards", "polar downwards", "polar downwards"], "cations'_mean_Bader_charge_e": [1.97, 2.54, 2.64, 2.67, 2.67, 2.67, 2.67, 2.66]}, "r²SCAN+rVV10_interfaces": {"bottom": {"outermost_cations_to_the_electrode's_first_plane_A": 2.64, "that_plane's_buckling_A": 0.19, "outermost_non-metals'_heights_beyond_those_cations_A": {"O": [1.26, 1.26, 1.28, 1.29, 1.47, 1.56]}, "contacts_from_the_film_to_the_electrode": [{"pair": "O–Ti", "per_nm2": 22.7, "shortest_and_mean_A": [2.08, 2.18]}, {"pair": "Hf–Ti", "per_nm2": 12.6, "shortest_and_mean_A": [2.87, 3.27]}, {"pair": "Zr–Ti", "per_nm2": 13.9, "shortest_and_mean_A": [2.89, 3.37]}], "the_film_is_reconstructed_here": "Its atoms under the outermost cations lie up to 0.9 Å from the bulk's sites.", "Bader_charge_of_the_electrode's_nearer_half_e_per_nm2": 5.91, "outermost_non-metals'_mean_Bader_charges_e": {"O": -1.41}, "search": "PET-MAD relaxed 192 structures, and DFT tried 4. In J/m² over the chosen one they had 0.00, 0.08, 0.08, 0.11 in r²SCAN+rVV10, roughly, and 0.00, 0.01, 0.04, 0.08 on PET-MAD."}, "top": {"outermost_cations_to_the_electrode's_first_plane_A": 2.9, "that_plane's_buckling_A": 0.18, "outermost_non-metals'_heights_beyond_those_cations_A": {"O": [1.18, 1.18, 1.24, 1.24, 1.61, 1.62, 1.62, 1.64, 1.75, 1.78, 1.82, 1.83]}, "contacts_from_the_film_to_the_electrode": [{"pair": "O–Ti", "per_nm2": 40.4, "shortest_and_mean_A": [1.9, 2.17]}, {"pair": "Hf–Ti", "per_nm2": 13.9, "shortest_and_mean_A": [3.11, 3.54]}, {"pair": "Zr–Ti", "per_nm2": 13.9, "shortest_and_mean_A": [3.11, 3.55]}], "Bader_charge_of_the_electrode's_nearer_half_e_per_nm2": 11.48, "outermost_non-metals'_mean_Bader_charges_e": {"O": -1.31}, "search": "PET-MAD relaxed 192 structures, and DFT tried 2. In J/m² over the chosen one they had 0.01, 0.00 in r²SCAN+rVV10, roughly, and -0.03, 0.00 on PET-MAD."}}, "r²SCAN+rVV10_structure": {"formula": "O102Hf24Zr24Ti40N30", "cell_A": [[5.245, 0.0, 0.0], [0.005, 15.105, 0.0], [-1.942, -2.058, 30.159]], "only_these_atoms_are_printed": "those from 0.7 Å inside the outermost cations' planes to 3.7 Å outside", "atoms_x_y_z_A": "N 2.91 7.55 -3.69; N 0.26 9.08 -3.69; Ti 3.78 0.02 -2.74; Ti 1.14 1.56 -2.71; Ti 1.15 13.60 -2.67; Ti 3.69 3.05 -2.67; Ti 1.16 7.58 -2.65; Ti 3.79 6.01 -2.63; Ti 1.07 4.58 -2.60; Ti 3.63 12.10 -2.58; Ti 3.76 9.05 -2.58; Ti 1.10 10.60 -2.55; O 2.01 0.03 -1.56; O 4.61 1.54 -1.47; O 4.48 13.79 -1.29; O 1.91 3.11 -1.28; O 1.93 12.11 -1.26; O 4.57 4.36 -1.26; Zr 2.77 4.98 -0.13; Hf 0.19 12.43 -0.03; Zr 2.74 10.08 -0.03; Hf 0.22 2.74 -0.01; Hf 0.11 7.70 0.02; Zr 3.07 15.00 0.18; Hf 0.16 5.17 17.47; Zr 2.78 7.39 17.48; Zr 2.73 2.46 17.49; Hf 0.22 0.13 17.50; Zr 2.86 12.45 17.50; Hf 0.10 10.12 17.50; O 3.73 10.82 18.67; O 1.12 1.71 18.67; O 4.33 6.43 18.73; O 1.70 6.11 18.73; O 3.75 0.97 19.10; O 0.49 8.93 19.11; O 3.12 3.63 19.11; O 1.09 11.54 19.13; O 0.25 4.08 19.24; O 2.87 8.46 19.26; O 0.82 14.41 19.30; O 3.45 13.22 19.32; Ti 4.52 2.59 20.26; Ti 1.90 9.95 20.27; Ti 1.79 0.95 20.36; Ti 4.41 11.58 20.37; Ti 1.81 4.05 20.42; Ti 4.46 5.46 20.42; Ti 4.43 8.49 20.43; Ti 1.84 7.08 20.43; Ti 4.38 14.63 20.44; Ti 1.74 13.01 20.45"}}, "notes_on_the_results": {"doubts": ["With the film polarised upwards, in r²SCAN+rVV10 a band edge at a face is within 0.3 eV of the Fermi level or past it, so carriers may spill into the film and screen it more than they would with the true gap.", "With the film polarised upwards, the top face's electron barrier hardly rises from PBEsol to r²SCAN+rVV10, though the gap does, so electrons in the film probably pin it, and its value with HSE06's edges may be too high."]}, "run_times": ["r²SCAN+rVV10 relaxation of the film's bulk crystal in VASP (12 atoms): 974 s on 32 vCPUs (AMD EPYC).", "r²SCAN+rVV10, PBEsol, LDA, RPBE, TASK band edges of the film's bulk crystal in VASP (12 atoms): 110 s on 32 vCPUs (AMD EPYC).", "HSE06 band edges of the film's bulk crystal in VASP (12 atoms): 2,856 s on 32 vCPUs (AMD EPYC).", "r²SCAN+rVV10 Berry phases and PBEsol optical permittivity of the film's bulk crystal in VASP (12 atoms): 1,084 s on 32 vCPUs (AMD EPYC).", "r²SCAN+rVV10 relaxation of an electrode's bulk crystal in VASP (8 atoms): 752 s on 16 vCPUs (AMD EPYC).", "r²SCAN+rVV10 relaxation and single points of a molecule in VASP (2 atoms): 313 s on 16 vCPUs (AMD EPYC).", "search for an interface's structure with the learned potential PET-MAD, 4 runs (142 to 148 atoms): 784 to 845 s each on 32 vCPUs (AMD EPYC).", "first relaxation of a capacitor with the learned potential PET-MAD, 16 runs (178 to 220 atoms): 16 to 47 s each on 8 vCPUs (AMD EPYC, Intel Xeon).", "r²SCAN+rVV10 relaxation of a capacitor in VASP, with steps from PET-MAD, 18 runs (178 to 220 atoms): 3,230 to 10,618 s each on 32 vCPUs (AMD EPYC, Intel Xeon).", "r²SCAN+rVV10 single point of a capacitor in VASP, with Bader charges by critic2, 3 runs (214 to 220 atoms): 2,504 to 4,205 s each on 32 vCPUs (AMD EPYC).", "PBEsol, LDA, RPBE single points of a capacitor in VASP, 3 runs (214 to 220 atoms): 2,857 to 8,393 s each on 32 vCPUs (AMD EPYC, Intel Xeon).", "PBEsol single point of a capacitor in VASP, 3 runs (214 to 220 atoms): 3,536 to 11,694 s each on 32 vCPUs (AMD EPYC).", "r²SCAN+rVV10 single point of a capacitor with spin in VASP, 3 runs (214 to 220 atoms): 4,706 to 6,550 s each on 32 vCPUs (AMD EPYC, Intel Xeon).", "TASK single point of a capacitor in VASP, 3 runs (214 to 220 atoms): 1,863 to 4,264 s each on 32 vCPUs (AMD EPYC).", "r²SCAN+rVV10 band edges and Berry phase of a crystal that repeats the film's middle in VASP, 3 runs (12 atoms): 80 to 101 s each on 32 vCPUs (AMD EPYC)."]}